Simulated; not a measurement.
{"subject": "Diffusion of one Ta adatom on Ir(111) under 1.5% of biaxial compression", "series": ["Adatoms on Ir(111) under 1.5% of biaxial compression, in which the adatom changes", "Ta adatoms on Ir(111), under strain, in which the biaxial strain changes"], "substrate": "The cell has Ir₆₄ and one adatom, in 10.68 × 10.68 Å at 60°, and is 22.1 Å high. It was cut from the fcc crystal (a = 3.834 Å in r²SCAN+rVV10), with close-packed rows along x, and its lowest 32 atoms are held. The clean slab was relaxed in each semilocal method, also from one random shake, which found nothing lower by over 0.02 eV. No other reconstruction was tried, whatever the real face does.", "method": {"r²SCAN+rVV10": "Plane-wave PAW in the DFT code, with a cutoff of 570 eV (the middle of a smooth one), 3 × 3 k-points centred on Γ, Gaussian smearing of 0.15 eV extrapolated to zero, and a dipole correction. Sites and saddles were run without spin, unless a test of each found a lower magnetic state. Each site and saddle is converged to 0.03 eV/Å on DFT's own forces, and each saddle's DFT curvature along its path is negative or nearly zero, unless a doubt says otherwise. Forces had an SCF tolerance of 1e-6 eV an atom, which is looser than the default. Each energy had the default, and the program's search for lower electronic states.", "PBEsol": "Converged in the same way at its own lattice constant (-0.1%), with a cutoff of 420 eV. Its points began at r²SCAN+rVV10's, and it had no search of its own for other sites or paths.", "RPBE": "Converged in the same way at its own lattice constant (+1.4%), with a cutoff of 420 eV. Its points began at r²SCAN+rVV10's, and it had no search of its own for other sites or paths.", "search": "The learned potential PET-MAD-S v1.6.0 and then PET-OMAD-S v1.0.0, corrected to this case's 12 r²SCAN+rVV10 points, proposed the structures. From 6 unlike places it found 2 sites and traced 2 paths between sites, and 4 exchanges with one surface atom, of which DFT followed the lowest if it came within about 0.6 eV of the hops. Every energy here is DFT's, but which sites a saddle joins, and the stability of each point in other directions, rest on that corrected potential. An exchange that DFT didn't follow can still end far below the adatom's lowest site.", "left_out": "The energies have no zero-point or thermal part, and no spin–orbit coupling. The cell is neutral, and the surface has no defects but those named."}, "known_errors": ["No measurement on a strained, capped, alloyed or partly covered metal was compared. Against 87 measured barriers on flat faces, mostly of metals, r²SCAN+rVV10's median error is 26% (0.08 eV), more often too high than too low, which misses our mark of 20%. Between cases that share an adatom or a substrate and differ by over 0.1 eV, it has the right order in 169 of 186 pairs, with a mean error of 47% of the mean difference. The measurements have errors too, and those of different laboratories sometimes differ severalfold. On the 67 that all three have, the median errors are 25% in r²SCAN+rVV10, 26% in PBEsol and 19% in RPBE.", "Against 26 measured adsorption energies of metal atoms, nearly all on metals, r²SCAN+rVV10's median error is 26% (0.53 eV; always guessing the measured median gives 15%), and it binds too strongly in 21. That misses our mark of 10%.", "A harder search from other starts, begun on another potential, was made for 24 random cases of this sort. It changed none of 31 barriers by over 0.03 eV, and 2 more had a value in only one of the searches. Rearranged structures are only met by chance, and it met one over 0.1 eV below the usual search's lowest in 1 of those cases. In one its lowest site was 1.6 eV (20%) higher.", "In 15 random cases on flat metals, two more layers with a finer k-mesh and more vacuum changed barriers by a mean of 0.01 eV (2% of their mean size) and at most 0.03 eV, and adsorption energies by a mean of 0.04 eV (1% or less of their mean size) and at most 0.14 eV. In 1 case the larger cell gave no barrier. In one more the two cells' lowest sites were unlike structures, 2.8 eV apart.", "In 11 random cases on flat metals, a wider cell changed barriers by a mean of 0.01 eV (3% of their mean size) and at most 0.07 eV, and adsorption energies by a mean of 0.04 eV (1% of their mean size) and at most 0.11 eV. In one more the two cells' lowest sites were unlike structures, 1.1 eV apart."], "meanings": "An adsorption energy is from the clean slab and the free atom, and is negative where the atom binds. A barrier for hopping is the highest saddle on the lowest route that was found from the adatom's lowest site to a copy of it, less that site's energy. A structure counts as rearranged, and not as a site, if an atom of the slab has left its place, or if the adatom lies over 2 Å below where it would touch the slab from above (by covalent radii).", "energies_eV": {"barrier for hopping, in the easiest direction": {"r²SCAN+rVV10": 0.546, "PBEsol": 0.551, "RPBE": 0.529}, "adsorption energy": {"r²SCAN+rVV10": -8.13, "PBEsol": -8.596, "RPBE": -7.261}}, "agreement_between_methods": ["The barrier for hopping spans 0.022 eV among these 3 methods, or 4% of their mean size.", "The adsorption energy spans 1.335 eV among these 3 methods, or 17% of their mean size.", "They agree on the sign of each energy that more than one of them gives."], "rates_per_second": {"about": "At 25, 100, 250 and 400 °C, for crossing one copy of that saddle from the site that its barrier counts from, by transition-state theory with no tunnelling or recrossing. Every method takes r²SCAN+rVV10's prefactors, which treat the adatom alone, on a held slab, as a quantum harmonic oscillator. The prefactors haven't been checked against measurements, and an error of 0.1 eV in a barrier changes a rate 49-fold at 25 °C and 5.6-fold at 400 °C.", "hopping, in the easiest direction": {"prefactor": "2.5e12, 2.5e12, 2.5e12, 2.5e12 (from vibrations of 3.1, 3.1 and 6.4 THz at the site, and 3.8 and 6.3 THz across the saddle)", "r²SCAN+rVV10": "1.5e3, 1.1e5, 1.4e7, 2.1e8", "PBEsol": "1.2e3, 9.2e4, 1.2e7, 1.9e8", "RPBE": "2.9e3, 1.8e5, 2.0e7, 2.8e8", "fastest_over_slowest": "2.4, 2, 1.6, 1.5"}}, "routes_in_r²SCAN+rVV10": {"barrier for hopping, in the easiest direction": "Routes of this height span the whole plane. On the corrected potential one of them has 2 moves, of 1.5 and 1.5 Å, and advances by (1.3, 2.3) Å."}, "sites_and_saddles_in_r²SCAN+rVV10": {"lowest site": {"place": "an hcp hollow (above an atom of the second layer)", "nearest_neighbours_A": "3 Ir at 2.39", "height_over_the_clean_slab's_outermost_atom_A": 1.87, "most_displaced_atom_of_the_slab": "Ir, by 0.15 Å", "adatom's_Bader_charge_e": 1.22, "adatom's_Hirshfeld_moment_muB": 0.0, "change_in_the_work_function_eV": -1.3, "atoms_around_the_adatom_A": "Ta 0.00 0.00 0.00; Ir -1.41 0.81 -1.74; Ir 0.00 -1.63 -1.74; Ir 1.41 0.81 -1.74; Ir 0.00 3.11 -1.87; Ir -2.69 -1.55 -1.87; Ir 2.69 -1.55 -1.87; Ir 0.00 0.00 -4.06"}, "saddle of the hop": {"energy_over_the_lowest_site_eV": 0.546, "place": "a bridge", "nearest_neighbours_A": "2 Ir at 2.33, 1 Ir at 2.76", "height_over_the_clean_slab's_outermost_atom_A": 1.86, "most_displaced_atom_of_the_slab": "Ir, by 0.20 Å", "adatom's_Bader_charge_e": 1.21, "adatom's_Hirshfeld_moment_muB": 0.0, "change_in_the_work_function_eV": -1.26, "adatom's_rough_share_of_the_motion_along_the_path": 0.89, "atoms_around_the_adatom_A": "Ta 0.00 0.00 0.00; Ir -0.68 1.30 -1.81; Ir 0.78 -1.24 -1.81; Ir -1.91 -1.10 -1.66; Ir 2.06 1.19 -1.73; Ir -0.61 -3.47 -1.85; Ir -3.31 1.21 -1.85; Ir 0.74 3.54 -1.86; Ir 3.44 -1.13 -1.86; Ir 0.74 0.43 -4.05"}, "other site 1": {"energy_over_the_lowest_site_eV": 0.237, "place": "an fcc hollow (above no atom of the second layer)", "nearest_neighbours_A": "3 Ir at 2.39", "height_over_the_clean_slab's_outermost_atom_A": 1.93, "most_displaced_atom_of_the_slab": "Ir, by 0.18 Å", "adatom's_Bader_charge_e": 1.22, "adatom's_Hirshfeld_moment_muB": 0.0, "change_in_the_work_function_eV": -1.31, "atoms_around_the_adatom_A": "Ta 0.00 0.00 0.00; Ir -1.39 -0.81 -1.76; Ir 0.00 1.61 -1.76; Ir 1.40 -0.81 -1.76; Ir 0.00 -3.11 -1.92; Ir -2.70 1.56 -1.92; Ir 2.70 1.56 -1.92"}}, "clean_surface": {"work_function_eV": {"r²SCAN+rVV10": 5.59, "PBEsol": 5.59, "RPBE": 5.32}, "top_layer's_d_band_centre_from_the_Fermi_level_eV": {"r²SCAN+rVV10": {"Ir": -2.44}}}, "free_atom": {"moment_muB": {"r²SCAN+rVV10": 3.0, "PBEsol": 3.0, "RPBE": 3.0}}, "run_times": ["r²SCAN+rVV10 relaxation of a bulk metal in the DFT code (1 atoms): 12 s on 8 vCPUs (AMD EPYC).", "r²SCAN+rVV10 relaxation of a clean slab (64 atoms): 509 s on 16 vCPUs (AMD EPYC).", "search for sites and paths on the learned potential PET-MAD-S v1.6.0 (65 atoms): 208 s on 8 vCPUs (AMD EPYC).", "r²SCAN+rVV10 single points that steer the search in the DFT code, 3 runs (65 atoms): 11 to 19 s each on one H100.", "search for sites and paths on the learned potential PET-OMAD-S v1.0.0, corrected to the DFT points so far, 4 runs (65 atoms): 62 to 122 s each on 8 vCPUs (AMD EPYC, Intel Xeon).", "r²SCAN+rVV10 points that settle a minimum, and its search for lower states, in the DFT code, 2 runs (65 atoms): 49 to 61 s each on one H100.", "r²SCAN+rVV10 points that settle a saddle, and its search for lower states, in the DFT code (65 atoms): 53 s on one H100.", "r²SCAN+rVV10 single point of a clean slab, with the search for lower states, in the DFT code (64 atoms): 495 s on 16 vCPUs (AMD EPYC).", "r²SCAN+rVV10 states of a free atom in the DFT code (1 atoms): 64 s on 8 vCPUs (AMD EPYC).", "r²SCAN+rVV10 single points for the adatom's vibrations in the DFT code, 2 runs (65 atoms): 24 to 25 s each on one H100.", "PBEsol relaxation of a bulk metal in the DFT code (1 atoms): 8 s on 8 vCPUs (AMD EPYC).", "PBEsol relaxation of a clean slab, 2 runs (64 atoms): 13 to 184 s each on 16 vCPUs (AMD EPYC).", "PBEsol single point of a clean slab, with the search for lower states, in the DFT code (64 atoms): 207 s on 16 vCPUs (AMD EPYC).", "PBEsol states of a free atom in the DFT code (1 atoms): 16 s on 8 vCPUs (AMD EPYC).", "PBEsol points that settle a minimum, and its search for lower states, in the DFT code, 2 runs (65 atoms): 34 to 46 s each on one H100.", "PBEsol points that settle a saddle, and its search for lower states, in the DFT code (65 atoms): 40 s on one H100.", "RPBE relaxation of a bulk metal in the DFT code (1 atoms): 9 s on 8 vCPUs (AMD EPYC).", "RPBE relaxation of a clean slab, 2 runs (64 atoms): 23 to 199 s each on 16 vCPUs (AMD EPYC, Intel Xeon).", "RPBE single point of a clean slab, with the search for lower states, in the DFT code (64 atoms): 252 s on 16 vCPUs (Intel Xeon).", "RPBE states of a free atom in the DFT code (1 atoms): 17 s on 8 vCPUs (AMD EPYC).", "RPBE points that settle a minimum, and its search for lower states, in the DFT code, 2 runs (65 atoms): 28 to 33 s each on one H100.", "RPBE points that settle a saddle, and its search for lower states, in the DFT code (65 atoms): 31 s on one H100."]}